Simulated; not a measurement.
{"formula": "Bi4MgS7", "space_group": "Cm", "property": "lattice thermal conductivity", "of": {"temperature_K": 300}, "method": {"name": "harmonic phonons by finite displacements in r²SCAN+rVV10", "program": "Our DFT code for the forces and phonopy 4.13 for the interpolation, with our own scripts for the force constants and sums", "known_error": "In our tests of r²SCAN, 11 of 136 crystals with a measured structure had an imaginary mode, and in 7 crystals whose lowest mode was at 20i to 73i cm⁻¹, VASP's lay within 9 cm⁻¹ of it."}, "notes": ["Wavevectors q are in the reciprocal axes of the conventional cell.", "The vibrations are calculated without spin–orbit coupling, which can shift them with such heavy atoms.", "The remaining notes are on the crystal's structure and ground state.", "Without spin–orbit coupling, the gap in r²SCAN+rVV10 of a compound of Pb, Bi or Po can be far wider than the real one, as it is in PbTe and Bi₂Te₃.", "With spin–orbit coupling a gap in r²SCAN+rVV10 is usually too narrow, so it needn't be nearer the real one than the gap without."], "caution": "Some of these results are doubtful; see the notes after them.", "values": {"conductivity_W_per_m_K": null}, "structure": {"cell": {"a": 12.886, "b": 3.947, "c": 12.023, "beta": 105.45}, "sites": [["Bi", "2a", 0, 0, 0], ["Bi", "2a", 0.1488, 0, 0.4322], ["Bi", "2a", 0.3107, 0, 0.1561], ["Bi", "2a", 0.6603, 0, 0.7467], ["Mg", "2a", 0.8982, 0, 0.5737], ["S", "2a", 0.0268, 0, 0.7719], ["S", "2a", 0.2847, 0, 0.6383], ["S", "2a", 0.3425, 0, 0.9466], ["S", "2a", 0.528, 0, 0.5348], ["S", "2a", 0.6608, 0, 0.0412], ["S", "2a", 0.7701, 0, 0.3745], ["S", "2a", 0.9664, 0, 0.2128]], "relaxed_in": "r²SCAN+rVV10", "starting_structure": "a calculated one from the Alexandria database"}, "ground_state": {"method": "r²SCAN+rVV10", "program": "our DFT code", "energy_above_hull_meV_per_atom": 18, "magnetic_order": "none"}, "notes_on_the_results": {"notes": ["No conductivity was calculated, since the Boltzmann equation needs every phonon to be real.", "There are imaginary modes at 1 of the 6 wavevectors that were calculated. The lowest calculated mode is 13i cm⁻¹ at q = (0, 0, 1/2). It has 80% of its kinetic energy on Bi and 18% on S, and moves the atoms mostly along b. Bi moves furthest. So the crystal would probably distort at 0 K, unless zero-point motion prevents it. Heat can make such a structure stable, which harmonic phonons can't show."]}, "run_times": {"this_property": ["Our DFT code, r²SCAN+rVV10 single point (12 atoms, 96 k-points): 35 s on 4 vCPUs (AMD EPYC).", "Our DFT code, r²SCAN+rVV10 single point, 192 runs: from 9 s (12 atoms, 96 k-points) to 29 s (24 atoms, 48 k-points) on 16 vCPUs, summing to 63 min.", "Our DFT code, r²SCAN DFPT permittivity and Born charges with their ground state (12 atoms, 80 k-points, 540-point k-mesh for the density and further k-points of its own for the field's response): 2.1 min on 16 vCPUs (AMD EPYC).", "phonopy, phonon spectrum and thermal properties from given force constants (12 atoms): 4 s on 4 vCPUs (AMD EPYC).", "phonopy, phonon density of states from given force constants (12 atoms): 2 s on 4 vCPUs (AMD EPYC).", "Together these used 17 vCPU-hours."]}}